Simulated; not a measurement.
{"formula": "CrZrSe3", "space_group": "R-3", "property": "magnetic ground state among collinear orders", "method": {"name": "r²SCAN", "program": "dft", "known_error": "On metals of V to Ni other than oxides and halides in our tests, it told rightly whether a magnet has a net moment or is an antiferromagnet in 82 of 96, made strong magnets' net moments 14% too large on average, and gave moments to 13 of 22 that have no magnetic order. Its competing phases and elements may have used any of our builds. Put on one zero, their energies agreed within 0.13 meV per atom in nine of ten, but about one magnetic run in fifty ended in another state."}, "notes": ["The moments are spins alone, and a site's is that within a sphere whose radius is about 0.4 of its atom's shortest bond.", "The polarisation is averaged over about 0.1 eV.", "Without a U, r²SCAN can turn an insulating sulfide or selenide with moments into a metal, as r²SCAN did GaV₄S₈ in our tests, though most such metals had no gap in HSE06 either.", "r²SCAN can give a metal moments that are too large, or that the real one lacks, and can choose the wrong order.", "r²SCAN puts the magnetic metals Cr, Fe and Co too low in energy beside many of their compounds, so this crystal's energy above the hull may be too high."], "caution": "Some of these results are doubtful; see the notes after them.", "values": {"magnetic_order": "ferromagnetic", "kind_of_order_is_decided_in_this_method": true, "net_moment_μB_per_formula_unit": 4.0, "magnetisation_T": 0.41, "site_moments_μB": {"Cr": 3.33, "Zr": 0.3, "Se": -0.07}, "spin_polarisation_at_fermi_level_percent": 100, "whole_band_gap_of_the_insulating_spin_eV": 1.4, "list_of_orders": [{"order": "parallel spins", "energy_meV_per_magnetic_atom": 0}, {"order": "spins opposed in 1/3 of the Cr–Cr pairs at 3.79 Å and all at 5.84 Å", "energy_meV_per_magnetic_atom": 49}, {"order": "spins opposed in none of the Cr–Cr pairs at 3.79 Å and half at 5.84 Å", "energy_meV_per_magnetic_atom": 55}, {"order": "spins opposed in all of the Cr–Cr pairs at 3.79 Å and none at 5.84 Å", "energy_meV_per_magnetic_atom": 75}]}, "structure": {"cell": {"a": 6.553, "c": 18.258}, "sites": [["Cr", "6c", 0, 0, 0.1599], ["Zr", "6c", 0, 0, 0.341], ["Se", "18f", 0.0109, 0.3504, 0.4201]], "relaxed_in": "r²SCAN", "starting_structure": "a calculated one from the Alexandria database"}, "ground_state": {"method": "r²SCAN", "program": "dft", "energy_above_hull_meV_per_atom": 57}, "notes_on_the_results": {"notes": ["By their coarse meshes of k-points, the list's energies can be several meV off.", "This is the lowest state found from ten collinear starts. The list's distances and energies, per Cr, are from rougher runs with fewer k-points, on the structure relaxed from parallel spins. With the two compared states relaxed and with the full k-points, the best other state lies 47 meV per Cr higher. The list leaves out further states, from +80 up.", "The Cr ions lie on a symmetry axis and, by a rough count from the net moment, may have their d level partly filled, and no run started from a Jahn–Teller distortion that alternates from ion to ion. So r²SCAN could have missed a gap that needs such a distortion, or an order of the orbitals or charges.", "It is a half-metal, with its gap in the minority spin."]}}